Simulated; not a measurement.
{"formula": "CuScO2", "space_group": "P6_3/mmc", "property": "point defect", "of": {"defect": "interstitial O"}, "method": {"name": "r²SCAN supercell at one k-point, searched from several starting structures in PBEsol, corrected for its size, and set against HSE06's band edges", "program": "VASP 6.6.1, with our DFT code for the band edges and the permittivity, and pydefect 0.10.1 for the correction", "known_error": "This sort of defect wasn't checked systematically, but donors' levels deeper than 0.1 eV were 0.4 eV from measured ones on average, and anion vacancies' 0.6 eV; formation energies were 0.5 eV off for Schottky and Frenkel pairs, nearly all in halides, and a like calculation of neutral oxygen vacancies was 0.8 eV off."}, "notes": ["Charges from +2 to −2 were calculated, in a supercell of 72 atoms whose images lie 9.6 Å apart. There, at one mean-value k-point, away from Γ, VASP relaxed 17 defect structures with PBEsol, and then, with r²SCAN, the best at each charge that the defect held. A relaxation stops, often at its first step in the second functional, once it is predicted to gain under 4 meV more in the first or 8 meV in the second, and that gain is counted. One that runs out of steps may have up to 50 meV left. The size correction (after Kumagai and Oba) uses a static permittivity of 8.0 to 14.7 by axis.", "The remaining notes are on the crystal's structure and ground state.", "r²SCAN binds monovalent Cu in oxides too weakly against divalent Cu and the metal, by about 0.1 eV for each Cu atom in our test against measurement. So it makes Cu₂O unstable against CuO and Cu, though the real one is stable.", "r²SCAN puts Cu's and Ag's filled d levels too high, so such a compound's gap is typically 0.8 to 1.5 eV too narrow, and can close."], "caution": "Some of these results are doubtful; see the notes after them.", "values": {"host_band_gap_eV": 3.67, "stable_charges": [1, 0, -1, -2], "transition_levels": [{"charges": "+1/0", "above_valence_band_eV": 0.65, "below_conduction_band_eV": 3.02}, {"charges": "0/-1", "above_valence_band_eV": 1.63, "below_conduction_band_eV": 2.03}, {"charges": "-1/-2", "above_valence_band_eV": 2.29, "below_conduction_band_eV": 1.38}], "formation_energy_with_fermi_level_at_valence_band_top_eV": {"+1": 0.37, "0": 1.01, "-1": 2.65, "-2": 4.93}, "formation_energy_with_fermi_level_in_mid_gap_eV": 0.81, "growth_for_these_energies": {"favours_the_defect": "most", "chemical_potentials_from_elements_at_0_K_eV": {"O": -1.54}, "in_equilibrium_with": ["the phases into which the crystal would decompose, in its place", "solid CuO from the Materials Project", "solid Sc₂O₃ from the Materials Project"]}, "unpaired_electrons": {"+1": 1, "0": 2, "-1": 1, "-2": 0}, "capture_of_a_carrier": {"charge_before": 0, "captures": "electron", "zero_phonon_line_eV": 2.03, "relaxation_energy_eV": 0.46, "mean_phonon_energy_meV": 52, "huang_rhys_factor": null, "classical_barrier_to_nonradiative_capture_eV": 1.34, "emission_peak_if_radiative_eV": 1.57, "emission_width_at_300_K_eV": 0.42}}, "structure": {"cell": {"a": 3.216, "c": 11.351}, "sites": [["Cu", "2c", "1/3", "2/3", 0.25], ["Sc", "2a", 0, 0, 0], ["O", "4f", "1/3", "2/3", 0.0895]], "relaxed_in": "r²SCAN", "starting_structure": "a measured one from the Crystallography Open Database"}, "ground_state": {"method": "r²SCAN", "program": "our DFT code", "energy_above_hull_meV_per_atom": 12, "magnetic_order": "none"}, "notes_on_the_results": {"notes": ["Aligned by the mean electrostatic potential, HSE06's valence-band top lies 0.69 eV below r²SCAN's, and its conduction-band bottom 0.36 eV above r²SCAN's, whose gap is 2.62 eV with the supercell's settings. Unless it is said below, a deep level stays put while those edges move, so its depth changes by that edge's shift.", "At a charge of −2, it has 1 Sc at 2.02 Å and 3 Cu at 2.06 Å. At a charge of −1, with one unpaired electron and 77% of the atoms' spin on two Cu and one O, it has 3 Cu at 1.95 to 2.13 Å and 1 Sc at 2.15 Å. At a charge of 0, with two unpaired electrons and 79% of the atoms' spin on one O and three Cu, it has 3 Cu at 1.96 Å and 1 Sc at 2.26 Å. At a charge of +1, with one unpaired electron and 70% of the atoms' spin on three Cu, it has 3 Cu at 1.92 Å and 1 Sc at 2.34 Å.", "At a charge of +2 it or the atoms near it can rearrange, but the best such structure that was found misses being stable by 0.42 eV where it comes nearest: it has 3 Cu at 1.87 Å.", "These energies put the crystal 12 meV per atom above its competing phases of other formulas, which is within the functional's error, so it is taken as level with them, which narrows the chemical potentials' range or fixes them. From its element at 0 K, whatever else that would form, it costs 1.54 eV less.", "At a charge of 0 the defect can capture an electron from the conduction-band bottom, which frees 2.03 eV. The atoms then move, by 4.7 amu^½ Å in mass-weighted distance, and give 0.46 eV to phonons, so the emission peaks at 1.57 eV. Of that relaxation, 0.19 eV is the correction for the cell's size, mostly for the ions' polarisation beyond it. The motion and its forces are only those within the cell. By the forces that set off that motion, the phonons' mean energy is 52 meV, and so the Huang–Rhys factor is 8.9. That makes the band 0.37 eV wide at half its height in the cold, and 0.42 eV at 300 K. The two states' parabolas cross 1.3 eV up, which is the classical barrier to capture without light. Any error in HSE06's gap passes into these energies. Stiff modes rule the phonons' mean energy, and far softer ones the atoms' motion, so that Huang–Rhys factor can't be trusted. The electron is taken from its band's edge, though by this method it first traps itself in this crystal, by perhaps 0.50 eV, which would lower the zero-phonon line by as much. In our tests in GaN, this method's emission peaks were 0.15 to 0.9 eV too low.", "These numbers aren't settled, and are only for information. With the Fermi level at the valence-band top, the formation energy came out at 0.79 eV at a charge of +2.", "O₂ is taken as no richer than at 1000 K and 1 bar, and all else is at 0 K. With the Fermi level less than 1.20 eV below the conduction-band bottom its energy is below zero, so it would form until it had pushed the Fermi level back.", "The level (+1/0) lies inside r²SCAN's own valence band, and would leave the gap if it moved with that edge to HSE06's. Each charge's spin was chosen in PBEsol, at a k-point that splits degenerate levels, so a higher one may be the true one. Only its likeliest places were calculated, so a lower one may have been missed. Only the nearest neighbours are listed, so longer bonds may be left out. HSE06 often makes so wide a gap too narrow, by a few tenths of an eV or, in the widest, by over 2 eV, so levels may lie further from one edge or both than is given, and one just inside the true gap may be missed. The edges' error also passes into the formation energies of charged states, and of those with a shallow or localised carrier."]}, "run_times": {"this_property": ["Our DFT code, r²SCAN single point (8 atoms, 98 k-points): 5 s on 4 vCPUs (AMD EPYC).", "Our DFT code, HSE06 single point with band energies (8 atoms, 98 k-points, bands at 4 k-points): 30 s on 16 vCPUs (AMD EPYC).", "Our DFT code, r²SCAN single point with band energies (8 atoms, 243 k-points, bands at 4 k-points): 5 s on 4 vCPUs (AMD EPYC).", "Our DFT code, r²SCAN DFPT Γ-point phonons, permittivity and Born charges with their ground state (8 atoms, 243 k-points, further k-points of its own for the field's response): 18 s on 16 vCPUs (AMD EPYC).", "pydefect, finite-size charge corrections, 24 runs: 2 to 4 s each on 4 vCPUs, summing to 65 s.", "Its runs, timed or not, include those on the perfect crystal, and any on an element, but not those behind its hull of competing phases."]}}